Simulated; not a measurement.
{"material": "amorphous Ge₂₀Sb₁₂Se₆₈", "nominal_atomic_percent": {"Ge": 20.0, "Sb": 12.0, "Se": 68.0}, "how_its_cells_were_made": "A learned potential (a NEP) cooled 6 melts of about 100 atoms (starting temperature 1200 K) at 0.7 K/ps, under 0.3 GPa, and another, PET-MAD, annealed them. VASP, in r²SCAN+rVV10 without spin, then relaxed each glass's atoms and volume at 0 K. The melts were cooled under a load, which was chosen to bring six trial glasses near their measured densities. So fast a quench leaves more disorder than a real glass has, and the composition may really crystallise or unmix.", "cells": 6, "density": {"method": "The volume that VASP's r²SCAN+rVV10 gave after the learned potential's quench.", "known_error": "It was about 4% under the measured density in 32 chalcogenide glasses and films.", "g_per_cm3": 4.46}, "thermal_conductivity": {"method": "Calculated by the harmonic theory of Allen and Feldman, in r²SCAN+rVV10 without spin, by our plane-wave PAW DFT code. That relaxed each cell's atoms again at its volume, to 0.003 eV/Å, and found its force constants by perturbation theory, at 300 eV and Γ. They were interpolated to 4×4×4 wavevectors, with the long-ranged forces of the Born charges. A mode's diffusivity sums its couplings to the others by the heat flux, and we gave that sum's delta function a Gaussian's standard deviation of 0.37 to 0.38 meV, which is four spacings of the lower half of the modes. The modes have Bose–Einstein statistics, and the structure is frozen at every temperature. Anharmonicity, the long free paths of sound waves, any electrons' heat and a film's interfaces are left out.", "known_error": "It usually reads low, and it failed its check on changes. For about 35 chalcogenide glasses and films at room temperature, it gave a median of about 0.75 of the measured value, and 0.6 to 1.15 for eight in ten. Most bulk selenides read about 0.7, as did Ge₂Sb₂Te₅, the best-measured film, while one laboratory's films and two Te-rich glasses mostly read high. It followed the changes among bulk Ge–Ga–Se glasses, but among like tellurides it did worse than assuming none. Other temperatures are unchecked, and many such glasses soften or crystallise below 600 K.", "numerical_tests": "In tests on about ten chalcogenide cells, another k-point moved the value at 300 K by up to 4%, and the recommended 500 eV by about 1% at most. Leaving out the Born charges' forces lowered it by 2 to 6%. VASP's force constants, with our own sum, gave 7% more in one cell. Twice the atoms moved GeSe₂'s by −1 ± 3%.", "cautions": ["Some of these results are doubtful; see the notes after them."], "at_300_k_w_per_m_k": 0.141, "its_standard_error_over_the_cells": 0.004, "by_cell_at_300_k_w_per_m_k": {"1": 0.13, "2": 0.14, "3": 0.134, "4": 0.159, "5": 0.138, "6": 0.142}, "thermal_diffusivity_at_300_k_mm2_per_s": 0.11, "by_temperature_w_per_m_k": {"100 K": 0.126, "150 K": 0.134, "200 K": 0.138, "250 K": 0.14, "300 K": 0.141, "400 K": 0.142, "500 K": 0.142, "600 K": 0.142}, "notes_on_the_results": {"cautions": ["In cell 5, some interpolated modes away from Γ are imaginary, and are left out.", "Cell 1: It had an imaginary mode of 3.5 cm⁻¹ at Γ, and was pushed along that and relaxed again.", "Cell 1: It had an imaginary mode of 2.7 cm⁻¹ at Γ, and was pushed along that and relaxed again."]}}, "minimum_thermal_conductivity": {"method": "Cahill and Pohl's formula, for comparison, with the speeds of sound from Voigt's averages of VASP's r²SCAN+rVV10 elastic constants. For those a learned potential proposed how the ions follow a strain.", "known_error": "It reads high. For about 35 chalcogenides, the value at 300 K was a median 1.3 times the measured one, and 1.1 to 2.1 for eight in ten. Such cells' Young's moduli average about 14% under the measured ones, so the speeds are probably a little low.", "longitudinal_and_transverse_speeds_km_per_s": [2.16, 1.17], "at_300_k_w_per_m_k": 0.25, "at_high_temperature_w_per_m_k": 0.25}, "thermodynamics": {"method": "Our harmonic sums over the same r²SCAN+rVV10 modes of our DFT code, at constant volume.", "known_error": "They weren't checked against measurements. They leave out anharmonicity, expansion, the glass transition and the configurational entropy.", "heat_capacity_j_per_g_k": {"100 K": 0.21, "150 K": 0.249, "200 K": 0.269, "250 K": 0.279, "300 K": 0.286, "400 K": 0.292, "500 K": 0.295, "600 K": 0.297}, "vibrational_entropy_at_300_k_j_per_k_and_mole_of_atoms": 41.6, "zero_point_energy_mev_per_atom": 26.6}, "vibrations": {"method": "Our sums over the same harmonic r²SCAN+rVV10 modes and Allen–Feldman diffusivities of our DFT code, with the cells pooled. A participation ratio is 1 where all atoms share a mode's energy equally.", "known_error": "They weren't checked against measurements. In four cells of various glasses, VASP's wavenumbers agreed within about 5 cm⁻¹ (root mean square). So small a cell describes the lowest band poorly, and overstates a localised mode's participation ratio.", "columns": ["per cent of the modes", "their mean diffusivity in mm²/s", "per cent of the conductivity at 300 K", "their mean participation ratio at Γ", "per cent of the infrared intensity at Γ, by the Born charges of every cell"], "by_wavenumber_per_cm": {"0 to 20": [2.9, 0.443, 12.2, 0.38, 0.3], "20 to 40": [8.7, 0.281, 23.2, 0.46, 1.5], "40 to 60": [10.5, 0.199, 19.8, 0.46, 2.2], "60 to 80": [11.2, 0.148, 15.7, 0.44, 3.1], "80 to 100": [10.6, 0.106, 10.6, 0.42, 4.1], "100 to 120": [8.3, 0.078, 6.0, 0.36, 4.7], "120 to 140": [5.4, 0.057, 2.8, 0.27, 3.7], "140 to 160": [1.8, 0.021, 0.3, 0.12, 2.3], "160 to 180": [2.0, 0.026, 0.5, 0.09, 7.2], "180 to 200": [7.8, 0.033, 2.3, 0.17, 12.7], "200 to 220": [6.5, 0.024, 1.4, 0.15, 7.9], "220 to 240": [3.4, 0.009, 0.3, 0.07, 4.6], "240 to 260": [4.4, 0.024, 0.9, 0.1, 15.1], "260 to 280": [6.6, 0.034, 1.9, 0.14, 13.2], "280 to 300": [5.9, 0.029, 1.4, 0.13, 10.2], "300 to 320": [4.0, 0.024, 0.8, 0.09, 6.7], "320 to 340": [0.3, 0.004, 0.0, 0.04, 0.4]}}, "dielectric_response": {"method": "Perturbation theory in r²SCAN+rVV10 by our DFT code, on one shifted k-point, with the ions' part from the harmonic modes at Γ. One soft mode can dominate that part in a cell, so these are medians over every cell.", "known_error": "These weren't checked against measurements, and defect levels in a quenched cell's gap can inflate them. In 99 chalcogenide cells the electronic constant was a median 6% above that of a method in VASP, and the static one 9%. In cells 2 and 3, the program warned that the k-points may be too few for this response.", "electronic_dielectric_constant": 7.31, "static_dielectric_constant": 12.6, "mean_born_charges_e": {"Ge": 2.43, "Sb": 2.73, "Se": -1.2}}, "run_times": ["r²SCAN+rVV10 relaxation, perturbation theory with a field and Allen–Feldman sums in our DFT code, 6 runs (100 atoms): 1,071 to 3,637 s each on 16 vCPUs (AMD EPYC)."]}